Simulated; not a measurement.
{"formula": "SrCoIrB2", "space_group": "I-4m2", "property": "relaxed structure and formation energy", "method": {"name": "r²SCAN", "program": "dft", "known_error": "On alloys and other crystals with few anions or none in our tests, it missed measured formation enthalpies by 0.05 eV per atom and volumes by 1.5% on average. Its competing phases and elements may have used any of our builds. Put on one zero, their energies agreed within 0.13 meV per atom in nine of ten, but about one magnetic run in fifty ended in another state."}, "notes": ["A learned potential took the relaxation's first steps, and DFT finished it. No distortion of lower symmetry was looked for, except any that an order of spins or orbitals brings, so the crystal may be unstable against one.", "The values with spin–orbit coupling rest on a further run, with no atom moved. All the others leave it out.", "The hull is built from a list of measured and predicted phases of these elements, in the same method. Most of those were relaxed by a learned potential and then loosely by DFT, which in a few left the potential's cell as it was.", "In our tests the cohesive energies of 22 transition metals missed by 0.4 eV per atom on average, and a compound carries its elements' errors in proportion.", "The states at the Fermi level are averaged over about 0.1 eV.", "Our list of phases has no other structure of this formula, so none was compared.", "r²SCAN puts the magnetic metals Cr, Fe and Co too low in energy beside many of their compounds, so one that has been made can seem unstable, most of all where that element is among its competing phases. In our tests, the formation energies of CoSb, Co₂P, Zr₂Co, HfCo₂, FeGe, FeSi and Cr₃Si lay about 0.1 to 0.2 eV per atom above measured ones, but those of Pt's alloys with Cr or Fe (CrPt₃, FePt, FePt₃ and Fe₃Pt) lay about as far below."], "structure": {"cell": {"a": 3.763, "c": 10.653}, "sites": [["Sr", "2a", 0, 0, 0], ["Co", "2c", 0, 0.5, 0.25], ["Ir", "2d", 0, 0.5, 0.75], ["B", "4e", 0, 0, 0.3251]], "relaxed_in": "r²SCAN", "before_relaxation": {"source": "a calculated one from the Alexandria database", "space_group": "I-4m2", "cell": {"a": 3.785, "c": 10.691}, "sites": [["Sr", "2a", 0, 0, 0], ["Co", "2c", 0, 0.5, 0.25], ["Ir", "2d", 0, 0.5, 0.75], ["B", "4e", 0, 0, 0.3264]]}}, "values": {"formation_energy_eV_per_atom": -0.468, "energy_above_hull_meV_per_atom": 39, "cohesive_energy_eV_per_atom": 5.67, "band_gap_eV": 0.0, "states_at_fermi_level_per_eV_per_atom": 0.17, "unenhanced_sommerfeld_coefficient_mJ_per_K2_per_mol_of_atoms": 0.41, "density_g_per_cm3": 7.94, "volume_Å3_per_atom": 15.08, "magnetic_order": "none", "formation_energy_with_spin_orbit_eV_per_atom": -0.464, "band_gap_with_spin_orbit_eV": 0.0, "states_at_fermi_level_with_spin_orbit_per_eV_per_atom": 0.17, "dimensions_of_bonding": 3, "is_polar": false, "nearest_neighbours_Å": {"Co–B": 2.04, "Ir–B": 2.04, "Sr–B": 3.25}, "neighbours": {"Sr": "10 B (8 at 3.25 and 2 at 3.46 Å), 4 Co at 3.26 Å, 4 Ir at 3.26 Å and 4 Sr at 3.76 Å", "Co": "4 B at 2.04 Å, 4 Ir at 2.66 Å and 4 Sr at 3.26 Å", "Ir": "4 B at 2.04 Å, 4 Co at 2.66 Å and 4 Sr at 3.26 Å", "B": "2 Co at 2.04 Å, 2 Ir at 2.04 Å and 4 Sr at 3.25 Å"}, "shortest_distances_of_other_pairs_Å": {"Co–Co": 3.76, "Ir–Ir": 3.76}, "lowest_mixture_of_other_formulas": [{"formula": "SrCo2B2", "space_group": "I4/mmm", "share_of_atoms": 0.5, "formation_energy_eV_per_atom": -0.286, "structure_is_from": "Alexandria"}, {"formula": "SrIr2B2", "space_group": "Fddd", "share_of_atoms": 0.5, "formation_energy_eV_per_atom": -0.728, "structure_is_from": "the Materials Project"}], "energy_above_that_mixture_meV_per_atom": 39}, "notes_on_the_results": {"notes": ["The formation energy is relative to fcc Sr (ferromagnetic in r²SCAN, unlike the real metal; the moments lower that metal by about 8 meV per Sr atom), ferromagnetic fcc Co (lower in r²SCAN than its usual form), fcc Ir and α-rhombohedral B.", "No lower state came from starting with parallel or opposed spins.", "It has no gap, as the valence and conduction bands overlap, by at least 0.69 eV.", "With spin–orbit coupling it has no gap, as the valence and conduction bands overlap by at least 0.78 eV. Without it there is none, as they overlap by at least 0.69 eV. The two overlaps come from different k-points, so a change in them needn't all be the coupling's."]}, "run_times": {"relaxation_and_ground_state": ["The learned potential PET-OMat, first guess at the structure, which DFT may not use (5 atoms): 9 s on 4 vCPUs (AMD EPYC).", "r²SCAN single point, 9 runs: from 6 s (5 atoms, 400 k-points, light settings) to 20 s (10 atoms, 200 k-points, spin-polarised, light settings) on 4 vCPUs (AMD EPYC), summing to 91 s.", "r²SCAN single point (10 atoms, 288 k-points, spin-polarised, light settings): 18 s on 16 vCPUs (AMD EPYC).", "r²SCAN relaxation (5 atoms, 512 k-points, 4 steps): 11 s on 4 vCPUs (AMD EPYC).", "r²SCAN single point with band energies, 2 runs (5 atoms, 576 k-points): 8 s (bands at 10 k-points) and 13 s (bands at 284 k-points) on 4 vCPUs (AMD EPYC).", "r²SCAN single point with band energies (5 atoms, 576 k-points, bands at 848 k-points): 10 s on 16 vCPUs (AMD EPYC).", "r²SCAN single point with density of states (5 atoms, 243 k-points, 1,944-point k-mesh for the density of states): 14 s on 4 vCPUs (AMD EPYC).", "r²SCAN+SOC single point with density of states (5 atoms, 243 k-points, 1,944-point k-mesh for the density of states): 15 s on 16 vCPUs (AMD EPYC).", "r²SCAN+SOC single point with band energies (5 atoms, 243 k-points, bands at 10 k-points): 10 s on 4 vCPUs (AMD EPYC).", "Together these used 22 vCPU-minutes."]}}